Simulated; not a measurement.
{"formula": "Tl2CdGeTe4", "space_group": "I-42m", "property": "band gap", "method": {"name": "HSE06, without phonons or spin–orbit coupling, but for the values that name the coupling", "program": "dft"}, "notes": ["HSE06's band edges were sought on its k-mesh, at points where the ground state's bands lie at or near their edges, and where its own levels pointed to a narrower gap. So a place that symmetry doesn't fix is usually taken from those bands, and is only rough.", "The change that spin–orbit coupling makes to the gap is from HSE06 made self-consistent with it.", "In our tests on 16 gaps under 4 eV, HSE06 with the coupling was 0.2 eV narrower than measured on average, and it can be 1 eV narrower in an ionic crystal.", "Coordinates of k are in the reciprocal axes of the conventional cell."], "structure": {"cell": {"a": 8.443, "c": 7.102}, "sites": [["Tl", "4c", 0, 0.5, 0], ["Cd", "2a", 0, 0, 0], ["Ge", "2b", 0, 0, 0.5], ["Te", "8i", 0.174, 0.174, 0.2753]], "relaxed_in": "r²SCAN+rVV10", "starting_structure": "a measured one from the Crystallography Open Database"}, "values": {"band_gap_eV": 0.71, "gap_type": "indirect", "valence_top_at": "zone-boundary point k = (1, 0, 0)", "conduction_bottom_at": "near k = (0, 0, 0.79)", "least_direct_gap_eV": 0.76, "least_direct_gap_at": "near k = (0, 0, 0.82)", "band_gap_with_spin_orbit_eV": 0.59, "least_direct_gap_with_spin_orbit_eV": 0.63}, "ground_state": {"method": "r²SCAN+rVV10", "program": "dft", "energy_above_hull_meV_per_atom": 0, "band_gap_eV": 0.46, "band_gap_with_spin_orbit_eV": 0.39, "magnetic_order": "none"}, "notes_on_the_results": {"notes": ["At their nearest, the two edges' k-points lie 0.19 Å⁻¹ apart.", "The coupling changes the ground state's gap, and its direct gaps on average, by so little that the bands are taken not to be inverted by it."], "on_the_method": {"known_error": "In our tests on 27 semiconductors to which it gave under 1 eV, HSE06 missed the measured gap by 0.2 eV on average."}}, "run_times": {"this_property": ["HSE06 single point with band energies, 2 runs (8 atoms): 28 s (45 k-points, bands at 6 k-points) and 81 s (4×4×4 k-mesh, bands at 5 k-points) on 16 vCPUs (AMD EPYC).", "HSE06+SOC single point with band energies (8 atoms, 45 k-points, bands at 3 k-points): 2.7 min on 32 vCPUs (AMD EPYC).", "Together these used 1.9 vCPU-hours."]}}